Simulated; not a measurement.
{"formula": "RuAl", "space_group": "Pm-3m", "property": "the elastic constants, and the bulk, shear and Young's moduli", "method": {"name": "small strains, starting from the crystal as relaxed in r²SCAN+rVV10", "program": "our DFT code", "run_in": "r²SCAN+rVV10", "as_run": ["Our DFT code strained the relaxed crystal, in r²SCAN+rVV10."], "in_general": "The cell is strained slightly along each independent direction, its atoms are relaxed, and the elastic constants are read from the stresses, in the ground state's own method and magnetic order. The moduli are Hill's means for a dense polycrystal at 0 K. They say how a perfect crystal gives at first, and nothing of when it yields or breaks. Our DFT code, VASP or ABINIT gives the forces and stresses, and our own scripts fit the constants to them. Outside our DFT code they also relax the atoms, and they correct VASP's stress for its cutoff."}, "notes": ["Our DFT code strained the relaxed crystal, in r²SCAN+rVV10."], "values": {"bulk_modulus_in_GPa": 227, "shear_modulus_in_GPa": 119, "Young's_modulus_in_GPa": 303}, "structure": {"cell": {"a": 2.976}, "sites": [["Ru", "1a", 0, 0, 0], ["Al", "1b", 0.5, 0.5, 0.5]], "relaxed_in": "r²SCAN+rVV10", "starting_structure": "a measured one from the Crystallography Open Database"}, "notes_on_the_results": {"notes": ["Elastic constants in GPa (atoms relaxed under strains of about 2%): C₁₁ = 354, C₁₂ = 163, C₄₄ = 138.", "A polycrystal, by Hill's mean: bulk modulus 227 GPa, shear modulus 119 GPa, Young's modulus 303 GPa, Poisson's ratio 0.28."]}, "run_times": {"this_calculation": ["Our DFT code, r²SCAN+rVV10 relaxation in a fixed cell for the elastic constants, 2 runs (2 atoms, 27×27×27 k-mesh, 1 step): 11 to 15 s each on 16 vCPUs."]}}